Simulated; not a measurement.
{"formula": "BaAl2Br8", "space_group": "P2/c", "property": "electric field gradients and quadrupole couplings", "method": {"name": "r²SCAN+rVV10", "program": "dft", "known_error": "In our tests on 74 crystals, 83 quadrupole couplings of various elements lay typically 10% from the measured ones, and within 25% four times in five, though small ones can be far off."}, "notes": ["The gradients are for atoms at rest. Vzz is the tensor's principal value of largest size. A coupling is the size of eQVzz/h, for the isotope's tabulated quadrupole moment Q (Stone, IAEA, INDC(NDS)-0833, 2021). A site's number counts its element's sites in the structure's order.", "The remaining notes are on the crystal's structure and ground state.", "The gap of a halide in r²SCAN+rVV10 is typically 25 to 35% too narrow, by our tests."], "structure": {"cell": {"a": 7.985, "b": 7.46, "c": 13.145, "beta": 102.27}, "sites": [["Ba", "2e", 0, 0.1373, 0.25], ["Al", "4g", 0.204, 0.2782, 0.9447], ["Br", "4g", 0.0837, 0.2064, 0.6047], ["Br", "4g", 0.2608, 0.4408, 0.3869], ["Br", "4g", 0.2893, 0.2826, 0.1242], ["Br", "4g", 0.3561, 0.0673, 0.8724]], "relaxed_in": "r²SCAN+rVV10", "starting_structure": "a guess, made by putting other elements into another crystal's structure, and relaxing or resizing it with learned potentials"}, "values": {"sites": {"Ba": {"Vzz_1e21_V_per_m2": 4.02, "asymmetry": 0.69, "isotope": "137Ba", "quadrupole_coupling_size_MHz": 22.9, "highest_NQR_line_MHz": 12.3}, "Al": {"Vzz_1e21_V_per_m2": -0.26, "asymmetry": 0.54, "isotope": "27Al", "quadrupole_coupling_size_MHz": 0.913, "highest_NQR_line_MHz": 0.261}, "Br1": {"Vzz_1e21_V_per_m2": 24.6, "asymmetry": 0.26, "Vzz_axis": "towards a neighbouring Al", "isotope": "79Br", "quadrupole_coupling_size_MHz": 184, "highest_NQR_line_MHz": 93.0}, "Br2": {"Vzz_1e21_V_per_m2": 28.2, "asymmetry": 0.28, "Vzz_axis": "towards a neighbouring Al", "isotope": "79Br", "quadrupole_coupling_size_MHz": 210, "highest_NQR_line_MHz": 107}, "Br3": {"Vzz_1e21_V_per_m2": 27.4, "asymmetry": 0.28, "Vzz_axis": "towards a neighbouring Al", "isotope": "79Br", "quadrupole_coupling_size_MHz": 204, "highest_NQR_line_MHz": 104}, "Br4": {"Vzz_1e21_V_per_m2": 26.3, "asymmetry": 0.4, "Vzz_axis": "towards a neighbouring Al", "isotope": "79Br", "quadrupole_coupling_size_MHz": 196, "highest_NQR_line_MHz": 101}}}, "ground_state": {"method": "r²SCAN+rVV10", "program": "dft", "energy_above_hull_meV_per_atom": 0, "magnetic_order": "none"}, "notes_on_the_results": {"notes": ["By Löwdin's projections, Br2's p orbital along the axis of Vzz holds 1.62 electrons, and the two across it 1.89 each on average; Br3's p orbital along the axis of Vzz holds 1.62 electrons, and the two across it 1.88 each on average; Br4's p orbital along the axis of Vzz holds 1.63 electrons, and the two across it 1.87 each on average. These counts move charge from anions to cations, so they compare only between sites with like neighbours, and to about 0.03 electron. In our tests such counts followed large changes of a gradient, but not always those of about 10%."]}, "run_times": {"this_property": ["r²SCAN+rVV10 single point with electric field gradients (22 atoms, 60 k-points): 12 s on 16 vCPUs (AMD EPYC).", "r²SCAN+rVV10 single point (22 atoms, 60 k-points): 13 s on 16 vCPUs (AMD EPYC).", "Together these used 6.7 vCPU-minutes."]}}